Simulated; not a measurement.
{"formula": "MgHf4Pd15", "space_group": "P4/mmm", "property": "relaxed structure and formation energy", "method": {"name": "r²SCAN", "program": "dft", "known_error": "On alloys and other crystals with few anions or none in our tests, it missed measured formation enthalpies by 0.05 eV per atom and volumes by 1.5% on average. Its competing phases and elements may have used any of our builds. Put on one zero, their energies agreed within 0.13 meV per atom in nine of ten, but about one magnetic run in fifty ended in another state."}, "notes": ["A learned potential took the relaxation's first steps, and DFT finished it. No distortion of lower symmetry was looked for, except any that an order of spins or orbitals brings, so the crystal may be unstable against one.", "The values with spin–orbit coupling rest on a further run, with no atom moved. All the others leave it out.", "The hull is built from a list of measured and predicted phases of these elements, in the same method. Most of those were relaxed by a learned potential and then loosely by DFT, which in a few left the potential's cell as it was.", "In our tests the cohesive energies of 22 transition metals missed by 0.4 eV per atom on average, and a compound carries its elements' errors in proportion.", "The states at the Fermi level are averaged over about 0.1 eV.", "A label such as Hf1 counts that element's sites, in the structure's order.", "The formation energy is relative to hcp Mg, hcp Hf and fcc Pd (ferromagnetic in r²SCAN, unlike the real metal; the moments lower that metal by about 10 meV per Pd atom).", "Our list of phases has no other structure of this formula, so none was compared."], "structure": {"cell": {"a": 3.975, "c": 19.858}, "sites": [["Mg", "1a", 0, 0, 0], ["Hf", "2g", 0, 0, 0.1946], ["Hf", "2g", 0, 0, 0.3988], ["Pd", "1c", 0.5, 0.5, 0], ["Pd", "2e", 0, 0.5, 0.5], ["Pd", "2h", 0.5, 0.5, 0.2012], ["Pd", "2h", 0.5, 0.5, 0.4004], ["Pd", "4i", 0, 0.5, 0.1008], ["Pd", "4i", 0, 0.5, 0.3005]], "relaxed_in": "r²SCAN", "before_relaxation": {"source": "a guess, made by putting other elements into another crystal's structure, and relaxing or resizing it with learned potentials", "space_group": "P4/mmm", "cell": {"a": 3.973, "c": 19.864}, "sites": [["Mg", "1a", 0, 0, 0], ["Hf", "2g", 0, 0, 0.1959], ["Hf", "2g", 0, 0, 0.3992], ["Pd", "1c", 0.5, 0.5, 0], ["Pd", "2e", 0, 0.5, 0.5], ["Pd", "2h", 0.5, 0.5, 0.2009], ["Pd", "2h", 0.5, 0.5, 0.4005], ["Pd", "4i", 0, 0.5, 0.1013], ["Pd", "4i", 0, 0.5, 0.3007]]}}, "values": {"formation_energy_eV_per_atom": -0.821, "energy_above_hull_meV_per_atom": 0, "cohesive_energy_eV_per_atom": 5.25, "band_gap_eV": 0.0, "states_at_fermi_level_per_eV_per_atom": 0.21, "unenhanced_sommerfeld_coefficient_mJ_per_K2_per_mol_of_atoms": 0.5, "density_g_per_cm3": 12.36, "volume_Å3_per_atom": 15.69, "magnetic_order": "none", "formation_energy_with_spin_orbit_eV_per_atom": -0.819, "band_gap_with_spin_orbit_eV": 0.0, "states_at_fermi_level_with_spin_orbit_per_eV_per_atom": 0.22, "dimensions_of_bonding": 3, "is_polar": false, "nearest_neighbours_Å": {"Hf–Pd": 2.72, "Pd–Pd": 2.8, "Mg–Pd": 2.81}, "neighbours": {"Mg": "12 Pd (4 at 2.81 and 8 at 2.82 Å) [cuboctahedron]", "Hf1 and Hf2": "12 Pd at 2.72 to 2.89 Å [cuboctahedron]", "Pd1": "4 Mg at 2.81 Å and 8 Pd at 2.82 Å [cuboctahedron]", "Pd2, Pd3 and Pd4": "8 Pd at 2.80 to 2.81 Å and 4 Hf at 2.81 to 2.83 Å [cuboctahedron]", "Pd5": "2 Hf at 2.72 Å, 8 Pd (6 at 2.81 and 2 at 2.82 Å) and 2 Mg at 2.82 Å [cuboctahedron]", "Pd6": "4 Hf (2 at 2.79 and 2 at 2.89 Å) and 8 Pd (2 at 2.80 and 6 at 2.81 Å) [cuboctahedron]"}, "shortest_distances_of_other_pairs_Å": {"Mg–Hf": 3.86, "Mg–Mg": 3.97, "Hf–Hf": 3.97}, "lowest_mixture_of_other_formulas": [{"formula": "MgHf3Pd12", "space_group": "P4/mmm", "share_of_atoms": 0.8, "formation_energy_eV_per_atom": -0.803, "structure_is_from": "Alexandria"}, {"formula": "HfPd3", "space_group": "P6_3/mmc", "share_of_atoms": 0.2, "formation_energy_eV_per_atom": -0.881, "structure_is_from": "the Materials Project"}], "energy_above_that_mixture_meV_per_atom": -2}, "notes_on_the_results": {"notes": ["The relaxed crystal is itself among the listed phases, one built by analogy with a form of Th₄MgPd₁₅.", "No lower state came from starting with parallel spins."]}, "run_times": {"relaxation_and_ground_state": ["The learned potential PET-MAD, first guess at the structure, which DFT may not use (20 atoms): 10 s on 4 vCPUs (Intel Xeon).", "r²SCAN single point, 4 runs (20 atoms): from 18 s (32 k-points, spin-polarised) to 35 s (98 k-points, spin-polarised, light settings) on 4 vCPUs, summing to 1.7 min.", "r²SCAN single point (20 atoms, 676 k-points): 50 s on 16 vCPUs (Intel Xeon).", "r²SCAN relaxation, 2 runs (20 atoms, 4 steps): 40 s (128 k-points) and 1.8 min (676 k-points) on 16 vCPUs (Intel Xeon).", "r²SCAN single point with band energies (20 atoms, 144 k-points, bands at 96 k-points): 34 s on 16 vCPUs (Intel Xeon).", "r²SCAN single point with density of states (20 atoms, 50 k-points, 400-point k-mesh for the density of states): 15 s on 16 vCPUs (Intel Xeon).", "r²SCAN+SOC single point with density of states (20 atoms, 50 k-points, 400-point k-mesh for the density of states): 54 s on 16 vCPUs (Intel Xeon).", "Together these used 88 vCPU-minutes."]}}